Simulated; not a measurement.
{"step": "Al(CH3CH(CH2)CH3)(acac)* → Al(acac)* + CH3CH(CH2)CH3*", "abbreviations": {"CH3CH(CH2)CH3": "isobutyl, C4H9", "acac": "acetylacetonate, C5H7O2"}, "face": "θ-CuAl₂(001)", "about": "Part of a network of reactions for the thermal atomic layer deposition of CuAl2 on itself. The slab was cut from the crystal at rev-vdW-DF2's lattice (a = 6.044, c = 4.870 Å), and is 7.1 Å thick, with its lowest 55% of atoms held and Al outermost. In rev-vdW-DF2 it had the lowest surface energy of 29 endings of 9 low-index faces that aren't polar, each in its smallest cell, at chemical potentials midway between those of the film's equilibria with its two neighbouring solids. In rev-vdW-DF2's tests of this slab with Cl, CO and an adatom, a finer k-mesh than the energies' moved an energy of adsorption by up to 0.07 eV (5.8%), a wider cell (where the site was the same) by 0.02 eV (1.8%), and more held layers by 0.10 eV (8.0%), where the percentages are of those energies' mean size. The film is taken to be this form of the crystal, though it may grow in another, or be amorphous.", "method": "Plane-wave PAW DFT in our DFT code. rev-vdW-DF2 made the structures and vibrations, from starts that learned potentials proposed, and r²SCAN+rVV10, optB88-vdW and RPBE are single points on those structures. optB88-vdW is close kin to rev-vdW-DF2, so their agreement shows little, and RPBE has no dispersion, so it binds large fragments too weakly. A star marks what is adsorbed. Each fragment is alone in its cell on a clean face, where a film that grows is crowded and rough. Energies are electronic, with no zero-point energy unless they say so. The slab is Al80Cu30, with its lowest 60 atoms held, in a cell of 1.83 nm² by 27.5 Å, with a dipole correction. Its k-mesh is 2×2 shifted for structures and 3×3 for energies, which are extrapolated from a Gaussian smearing of 0.2 eV. Each energy had a search for lower electronic states. rev-vdW-DF2's also tested for a magnet, and the other methods have spin only where it found one. Wavenumbers are with the slab held still, so by the reduced mass the stretch of a bond to one of its atoms is too low, by up to about half where that atom is much the lighter. Reactants and products are each at their lowest found, and apart, from runs that aren't among those timed here. Atoms count as bonded within 1.22 times the sum of their covalent radii plus 0.1 Å, and hollows of different stacking aren't told apart.", "search": "The learned potential PET-MAD began 18 scans and 40 guesses with the bonds half made, and refined the lowest, which it also tried at 24 other places. Another learned potential climbed from 32 copies of the lowest tops. DFT tried 2 of the lowest paths, and a lower one may exist. Moves between sites and conformers are taken to be faster than the step. One calculator jumped between all these structures, which is the likely cause of any warning on its trajectory's energy.", "known_errors": ["Against 15 barriers of small molecules on Ru, Rh, Ir and NiAl, derived from measurements (three are those of functionals that match molecular beams, one of them RPBE), the mean absolute error was 0.41 eV (46% of the mean size) in rev-vdW-DF2, 0.50 (55%) in r²SCAN+rVV10, 0.35 (39%) in optB88-vdW and 0.16 (18%) in RPBE. On average rev-vdW-DF2 put the 7 from the gas 0.56 eV (77%) too low, the 5 splittings on the surface 0.29 eV (31%) too low and the 3 recombinations 0.28 eV (22%) too high. In rev-vdW-DF2, 29 differences between them of over 0.2 eV (0.87 on average) were 58% off, and 86% had the right sign. So rev-vdW-DF2 missed our pass mark (0.2 eV and 25%, with differences under 50% off and 85% right in sign). RPBE met it. Trends between faces are barely tested. No measured case had a halogen, a precursor or a large ligand, or was on Mo or a silicide.", "In all 26 whole reactions that were checked against tabulated enthalpies (of metal halides, carbonyls and RuO₄), all four methods put the way from the gaseous precursor to the film too far uphill, by a mean 1.6 to 1.9 eV a molecule (47% to 57% of the mean size). Their spread doesn't show this error, and how it's shared among the steps is unknown.", "A random 162 steps were searched again on PET-MAD alone, about three times as hard and from another seed. In rev-vdW-DF2 its top was over 0.1 eV lower (about 14% of a typical barrier) in 24, and that much higher in 11. Only 10 of the lower ones were converged saddles that lead to the products, and those were at most 0.5 eV lower.", "As a test of the program alone, VASP made r²SCAN+rVV10 single points on the same structures for 1099 steps of smaller fragments without spin. Its barriers differed from our DFT code's by a mean 0.004 eV (0.6% of their mean size), and by at most 0.03."], "outcome": "The top is a saddle that was converged on DFT's forces, with a negative curvature along its mode. DFT relaxations from its two sides gave the structures before and after it. Those could stop at 0.05 eV/Å, so either may be a shelf and no true minimum.", "top_above_the_reactants_eV": {"r²SCAN+rVV10": 1.5, "optB88-vdW": 1.54, "RPBE": 1.23}, "reaction_energy_eV": {"rev-vdW-DF2": 0.78, "r²SCAN+rVV10": 0.94, "optB88-vdW": 0.73, "RPBE": 0.91, "range": "0.21 eV, 25% of their mean size (0.21 eV without RPBE)", "signs": "agree"}, "rates": {"about": "By transition-state theory, at kT/h over the highest in free energy of the top and the two sides, with no tunnelling, diffusion or count of equivalent paths. Where two fragments meet, a constant is per site, and is to be multiplied by both coverages. The adsorbate's atoms vibrate harmonically on a rigid slab, with imaginary modes and those under 50 cm⁻¹ raised to that, which understates the entropy of what is loosely bound.", "°C": [200, 300, 400], "forward": {"rev-vdW-DF2_zero_point_change_to_the_top_eV": -0.04, "rev-vdW-DF2_prefactor_over_the_top_at_300_°C_per_s": "1.3e+14", "log10_rate_constant_per_s": {"rev-vdW-DF2": [-0.7, 2.0, 3.8], "r²SCAN+rVV10": [-1.5, 1.3, 3.2], "optB88-vdW": [-2.0, 0.9, 2.9], "RPBE": [1.3, 3.6, 5.2], "range": [3.3, 2.7, 2.3], "range_without_RPBE": [1.3, 1.1, 0.9]}}, "backward": {"rev-vdW-DF2_zero_point_change_to_the_top_eV": 0.0, "rev-vdW-DF2_prefactor_over_the_top_at_300_°C_per_s": "5.9e+13", "log10_rate_constant_per_s": {"rev-vdW-DF2": [6.9, 8.2, 9.0], "r²SCAN+rVV10": [7.8, 8.9, 9.6], "optB88-vdW": [5.1, 6.6, 7.7], "RPBE": [10.4, 11.0, 11.4], "range": [5.3, 4.4, 3.7], "range_without_RPBE": [2.7, 2.3, 1.9]}}}, "in_rev-vdW-DF2": {"apart": {"Al(CH3CH(CH2)CH3)(acac)*": "Al to 3 Al; C to 1 Al; O to 1 Al (×2)", "Al(acac)*": "Al to 3 Al; C to 1 Al; O to 1 Al (×2)", "CH3CH(CH2)CH3*": "C to 1 Al"}, "along_the_path": {"before": {"eV_against_the_top_on_the_structures_mesh": -1.21, "parting_Al1–C2_Å": 1.97, "bonded": "Al to 3 Al and 1 Cu; O to 1 Al (×2); C to 1 Al"}, "top": {"eV_against_the_top_on_the_structures_mesh": 0.0, "parting_Al1–C2_Å": 2.65, "bonded": "Al to 4 Al and 1 Cu; C to 1 Al; O to 1 Al"}, "after": {"eV_against_the_top_on_the_structures_mesh": -0.1, "parting_Al1–C2_Å": 3.42, "bonded": "Al to 4 Al and 1 Cu; C to 1 Al; O to 1 Al"}}, "at_the_top": {"bonds_to_the_slab_Å": {"Al1–Cu(s)": [2.49], "Al1–Al(s)": [2.67, 2.76, 2.8, 2.94], "C2–Al(s)": [2.1], "O28–Al(s)": [1.97]}, "own_bonds_Å": {"C2–C5": 1.54, "C5–C7": 1.53, "C5–C11": 1.53, "C15–C19": 1.49, "Al1–O20": 1.8, "C19–O20": 1.31, "C19–C21": 1.4, "C21–C23": 1.39, "C23–C24": 1.48, "Al1–O28": 1.94, "C23–O28": 1.34}, "bader_charge_e": -0.58, "bader_charges_e": {"Al1": 1.54, "C2": -0.71, "C5": 0.08, "C7": 0.02, "C11": 0.02, "C15": 0.03, "C19": 0.68, "O20": -1.33, "C21": -0.03, "C23": 0.56, "C24": 0.01, "O28": -1.44}, "work_function_eV": {"clean": 4.06, "with_it": 3.42}, "d_band_centre_of_the_bonded_atoms_when_clean_eV": -3.81, "largest_move_of_a_slab_atom_Å": 0.38, "wavenumbers_cm-1": "78i 35 38 49 50 61 72 109 119 121 141 150 163 175 202 232 234 242 270 296 309 369 377 390 423 466 486 518 559 585 596 667 796 800 890 900 928 929 937 988 991 995 1002 1007 1043 1146 1147 1155 1193 1257 1281 1296 1316 1340 1342 1352 1354 1363 1373 1392 1413 1414 1426 1431 1442 1448 1452 1523 2804 2865 2878 2892 2915 2918 2931 2936 2974 2982 2982 2993 2996 3043 3048 3112", "structure_Å": "Al1 0.00 0.00 1.61; C2 -2.29 1.05 2.42; H3 -1.69 0.45 3.13; H4 -3.23 0.47 2.34; C5 -2.55 2.40 3.13; H6 -2.96 3.13 2.40; C7 -1.27 2.99 3.71; H8 -1.46 3.96 4.19; H9 -0.51 3.14 2.92; H10 -0.84 2.31 4.46; C11 -3.62 2.23 4.22; H12 -4.56 1.85 3.80; H13 -3.83 3.19 4.72; H14 -3.28 1.51 4.99; C15 1.16 -0.32 5.55; H16 2.25 -0.39 5.39; H17 0.88 -0.94 6.40; H18 0.95 0.74 5.79; C19 0.45 -0.70 4.30; O20 0.74 0.02 3.25; C21 -0.45 -1.78 4.26; H22 -0.60 -2.33 5.19; C23 -1.11 -2.25 3.14; C24 -1.95 -3.48 3.14; H25 -1.52 -4.24 2.46; H26 -2.96 -3.25 2.74; H27 -2.04 -3.90 4.15; O28 -1.00 -1.62 1.96; Cu(s) -0.24 -0.05 -0.87; Al(s) -2.04 1.38 0.36; Al(s) 1.16 1.95 0.19; Al(s) -1.73 -1.88 0.15; Al(s) 1.71 -1.55 0.02"}}, "notes": ["Whatever has over nine atoms other than H is in a wider cell than the rest. Each energy is taken against its own cell's clean slab."], "doubts": ["Some of these results are doubtful; see the notes after them."], "notes_on_the_results": {"doubts": ["Al(acac)* moves an atom of the slab by 0.81 Å, so it doesn't simply lie on the face as that was cut."]}, "run_times": ["a search for a fragment's poses with the learned potential PET-MAD (138 atoms): 1,215 s on 16 vCPUs (AMD EPYC).", "a search for a step's saddles with the learned potential PET-MAD (138 atoms): 3,746 s on 16 vCPUs (Intel Xeon).", "rev-vdW-DF2 search for a saddle and its ends in our DFT code, with the learned potential PET-MAD choosing the steps, 2 runs (138 atoms): 254 to 3,295 s each on 16 vCPUs (AMD EPYC, Intel Xeon).", "rev-vdW-DF2 relaxation of a slab in our DFT code (110 atoms): 31 s on 16 vCPUs (AMD EPYC).", "rev-vdW-DF2 single point on a slab in our DFT code, with a search for lower electronic states, 3 runs (110 to 138 atoms): 26 to 804 s each on 16 vCPUs (AMD EPYC).", "r²SCAN+rVV10 single point on a slab in our DFT code, with a search for lower electronic states, 2 runs (110 to 138 atoms): 165 to 252 s each on 16 vCPUs (AMD EPYC).", "optB88-vdW single point on a slab in our DFT code, with a search for lower electronic states, 2 runs (110 to 138 atoms): 61 to 88 s each on 16 vCPUs (AMD EPYC).", "RPBE single point on a slab in our DFT code, with a search for lower electronic states, 2 runs (110 to 138 atoms): 47 to 70 s each on 16 vCPUs (AMD EPYC).", "searches for saddles and their ends with a learned potential, and not DFT (138 atoms): 33 s on one shared H100.", "rev-vdW-DF2 force constants of an adsorbate by finite differences in our DFT code, 5 runs (138 atoms): 731 to 1,776 s each on 16 vCPUs (AMD EPYC, Intel Xeon)."]}